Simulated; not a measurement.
{"material": "amorphous Hf₅₇Al₄₃ oxide", "nominal_atomic_percent": {"Al": 15.44, "Hf": 20.47, "O": 64.09}, "how_its_cells_were_made": "The learned potential PET-MAD-S 1.6 cooled 6 melts of about 103 atoms (starting temperature 3800 to 4400 K) at 84 to 97 K/ps, with its pressure corrected to DFT's, to 45% of their starting temperature, and then to 300 K in a few ps. VASP, in r²SCAN+rVV10 without spin, then relaxed each glass's atoms and volume at 0 K. Springs kept the hot anions from pairing. So fast a quench leaves more disorder than a real glass has, and the composition may really crystallise or unmix.", "cell": "Number 2 of 6. One cell's values scatter about the glass's.", "atoms_in_the_cell": {"Al": 16, "Hf": 21, "O": 66}, "structure": {"method": "A learned potential's quench, last relaxed in r²SCAN+rVV10 by our DFT code.", "cubic_cell_side_angstrom": 10.617, "positions_angstrom": {"Al": [[2.5, 3.31, 2.71], [10.59, 5.49, 9.7], [3.83, 9.09, 1.43], [7.97, 8.47, 6.76], [8.42, 5.43, 7.24], [7.02, 0.9, 3.9], [4.27, 5.43, 2.35], [5.35, 2.69, 6.05], [4.36, 1.03, 3.49], [9.6, 8.82, 2.34], [0.22, 1.38, 8.25], [9.15, 0.26, 10.58], [9.01, 3.17, 10.03], [8.28, 2.17, 6.9], [3.46, 5.1, 10.17], [6.69, 4.55, 3.7]], "Hf": [[6.27, 7.85, 3.76], [2.57, 4.64, 7.37], [2.08, 9.44, 4.06], [3.14, 6.59, 4.73], [6.61, 0.74, 8.7], [3.69, 0.45, 9.55], [6.96, 5.42, 9.79], [6.67, 8.48, 0.49], [10.46, 4.25, 5.33], [0.81, 9.06, 9.96], [5.28, 9.8, 6.0], [9.7, 2.55, 2.62], [9.7, 0.21, 5.01], [5.66, 2.93, 0.9], [8.92, 5.62, 2.15], [1.61, 2.88, 10.62], [2.06, 1.78, 5.76], [2.32, 9.54, 7.16], [1.54, 6.75, 1.42], [5.09, 6.84, 7.66], [0.14, 7.17, 6.65]], "O": [[6.57, 9.81, 4.3], [0.13, 9.64, 3.44], [0.28, 7.15, 10.37], [6.02, 7.35, 9.5], [3.33, 10.55, 5.52], [2.89, 3.6, 9.15], [6.5, 2.25, 7.31], [10.36, 0.08, 9.32], [3.0, 2.12, 3.87], [6.68, 5.48, 7.74], [4.73, 0.31, 7.81], [1.12, 3.29, 6.66], [5.81, 1.48, 2.52], [4.91, 6.25, 3.75], [1.44, 5.61, 5.62], [9.42, 5.95, 5.74], [9.78, 4.54, 0.61], [3.47, 10.3, 2.72], [2.64, 9.41, 9.14], [1.84, 8.1, 5.68], [8.71, 0.79, 3.14], [9.85, 1.22, 6.85], [3.64, 2.98, 6.46], [2.18, 8.59, 0.89], [8.85, 3.79, 6.54], [8.81, 7.23, 7.71], [4.31, 8.44, 4.61], [7.36, 3.57, 0.06], [0.65, 8.64, 7.93], [5.33, 1.59, 10.05], [3.5, 3.27, 1.23], [4.76, 9.74, 0.08], [4.13, 8.51, 7.18], [2.74, 4.98, 3.21], [1.59, 5.07, 0.08], [8.92, 4.9, 8.99], [5.62, 4.37, 2.31], [7.69, 6.56, 0.67], [0.11, 2.85, 9.27], [0.13, 2.2, 4.47], [1.06, 10.57, 5.55], [5.28, 8.18, 1.95], [7.49, 6.15, 3.55], [5.37, 1.2, 4.98], [6.11, 3.88, 5.11], [5.18, 4.6, 10.28], [1.93, 0.95, 7.76], [3.57, 6.24, 0.99], [2.22, 7.6, 3.17], [8.35, 1.85, 8.85], [9.33, 1.85, 0.71], [8.03, 3.68, 2.83], [6.46, 7.78, 6.01], [1.03, 2.79, 1.94], [7.53, 10.17, 10.27], [10.29, 4.56, 3.36], [4.0, 5.71, 6.32], [10.25, 7.12, 2.32], [7.06, 9.88, 7.34], [0.72, 5.72, 8.05], [3.51, 6.06, 8.69], [9.31, 8.95, 5.73], [7.97, 1.33, 5.35], [2.14, 1.0, 0.0], [7.82, 8.6, 2.3], [9.97, 9.56, 0.81]]}}, "density": {"method": "The volume that VASP's r²SCAN+rVV10 gave after the learned potential's quench.", "known_error": "It was 4% from the measured density (root mean square) in 45 oxide glasses and dense films.", "g_per_cm3": 7.26}, "thermal_conductivity": {"method": "Calculated by the harmonic theory of Allen and Feldman, in r²SCAN+rVV10 without spin, by our plane-wave PAW DFT code. That relaxed the cell's atoms again at its volume, to 0.003 eV/Å, and found its force constants by perturbation theory, at 500 eV and Γ. They were interpolated to 4×4×4 wavevectors, with the long-ranged forces of the Born charges. A mode's diffusivity sums its couplings to the others by the heat flux, and we gave that sum's delta function a Gaussian's standard deviation of 1.3 meV, which is four spacings of the lower half of the modes. The modes have Bose–Einstein statistics, and the structure is frozen at every temperature. Anharmonicity, the long free paths of sound waves, any electrons' heat and a film's interfaces are left out.", "known_error": "It usually reads low, and it failed its check on films. For about 55 bulk oxide glasses at room temperature, it gave a median 0.8 of the measured value, and 0.65 to 1.1 for eight in ten. About a quarter of those were measured as diffusivities, which we multiplied by our own heat capacities. For 19 oxide and nitride films the median was 0.8 too, but that range was 0.5 to 1.6, and it predicted the changes between one laboratory's films no better than assuming none. In–Zn and In–Ga–Zn oxides read 0.45 to 0.75, and no oxide of Hf or Zr could be checked. Other temperatures are nearly unchecked, and the cold values can be much lower still, as Si₃N₄'s was at 100 K.", "at_300_k_w_per_m_k": 0.85, "along_x_y_and_z_at_300_k_w_per_m_k": [0.84, 0.868, 0.844], "by_temperature_w_per_m_k": {"100 K": 0.362, "150 K": 0.53, "200 K": 0.668, "250 K": 0.772, "300 K": 0.85, "400 K": 0.951, "500 K": 1.01, "600 K": 1.04}}, "dielectric_response": {"method": "Perturbation theory in r²SCAN+rVV10 by our DFT code, on a shifted 2×2×2 mesh, with the ions' part from the harmonic modes at Γ. One soft mode can dominate that part in a cell.", "known_error": "These weren't themselves checked against measurements. In 356 oxide cells both constants were a median 2% above those of a method in VASP, whose static constant erred by about 25% against measured oxides. That one was 1.6 to 1.8 times too high for five of nine films with much La or Zr, and only 0.4 to 0.6 of the four highest measured constants, those of Nb₂O₅, SrTa₂O₆, LaLuO₃ and a bismuth borate.", "electronic_dielectric_constant": 3.77, "static_dielectric_constant": 14.6, "mean_born_charges_e": {"Al": 2.99, "Hf": 4.78, "O": -2.25}}, "run_times": ["r²SCAN+rVV10 relaxation, perturbation theory with a field and Allen–Feldman sums in our DFT code (103 atoms): 704 s on 16 vCPUs (AMD EPYC)."]}